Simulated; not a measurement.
{"formula": "Sc3Ge", "space_group": "P4_2/n", "property": "Bader charges", "method": {"name": "r²SCAN, with Bader's analysis of the density", "program": "our DFT code", "known_error": "In our tests on over 100 crystals, our DFT code's and VASP's mean charges of an element differed by 0.01 e in the median, and by about 0.3 e at most, in perchlorates, where our DFT code's match a calculation with all the electrons."}, "notes": ["Sites are numbered by element in the order of the structure's list, and are given only where an element's atoms differ by 0.05 e or more.", "A Bader charge is not an oxidation state: in a salt it's usually smaller, and in an alloy it also counts how the atoms share the space.", "Our own script averages the atoms' charges, and gives any maximum of the density on a bond between two like atoms of a non-metal or metalloid to those atoms.", "Electrons between the atoms, as in an electride, count as an atom's unless the density has a maximum there."], "caution": "The crystal's structure or ground state is in some doubt; see the notes after the results.", "structure": {"origin_choice": 2, "cell": {"a": 11.121, "c": 5.671}, "sites": [["Sc", "8g", 0.0355, 0.5829, 0.2299], ["Sc", "8g", 0.1107, 0.2116, 0.0292], ["Sc", "8g", 0.136, 0.6653, 0.7168], ["Ge", "8g", 0.0491, 0.2016, 0.5332]], "relaxed_in": "r²SCAN", "starting_structure": "a calculated one from the Alexandria database"}, "values": {"mean_charges_e": {"Sc": 0.86, "Ge": -2.58}, "charges_of_unlike_sites_e": {"Sc1": 0.67, "Sc2": 1.15, "Sc3": 0.76}, "mean_basin_volumes_Å3": {"Sc": 17.8, "Ge": 34.2}}, "ground_state": {"method": "r²SCAN", "program": "our DFT code", "energy_above_hull_meV_per_atom": 41, "magnetic_order": "ferromagnetic", "kind_of_order_is_decided_in_this_method": false}, "notes_on_the_results": {"notes": ["The remaining notes are on the crystal's structure and ground state.", "The magnetic order is undecided, since the lowest states are too close to rank with confidence. DFT often gives a metal weak moments that the real one lacks, so this one's may not be real."]}, "run_times": {"this_property": ["Our DFT code, r²SCAN single point with Bader charges (32 atoms, 192 k-points, spin-polarised): 3.2 min on 16 vCPUs (AMD EPYC)."]}}